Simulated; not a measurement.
{"formula": "ZrTiCN", "space_group": "R3m", "property": "optical response and colour of a metal", "method": {"name": "r²SCAN", "program": "dft", "known_error": "In our tests on 21 metals, its reflectance near 633 nm missed the measured one by 4 percentage points in the median, but by 19 to 28 in copper, TiN and AuAl₂, and in an earlier test by 38 in VN."}, "notes": ["The spectrum is that of independent particles, without local fields or spin–orbit coupling. The free electrons' damping isn't calculated, but taken as 0.1 eV. The transitions between bands are smeared by 0.1 eV, and their lifetimes, which would smooth peaks and dips, are left out.", "A reflectance is a flat surface's at normal incidence, and the colour is that of its mirror reflection in daylight. They and ε are means over polarisations. The film is free-standing and has that mean ε, and the sunlight is AM1.5G. The sphere is far smaller than the wavelength, and a value for a range is a mean over photon energy. The dip is the lowest clear local minimum from 390 to 750 nm, and its place is only rough.", "The lowest plasmon is taken as the first energy at which ε₁ rises through zero with an ε₂ under 2, or under 5 if that zero is sharp. The strongest peak of energy loss can lie far higher. Over 8 eV ε₁ often grazes zero, so the plasmon can be many eV wide, and another zero could have counted. Its energy hasn't been tested against measurement."], "structure": {"cell": {"a": 3.168, "c": 15.477}, "sites": [["Zr", "3a", 0, 0, 0], ["Ti", "3a", 0, 0, 0.4983], ["C", "3a", 0, 0, 0.7551], ["N", "3a", 0, 0, 0.2451]], "relaxed_in": "r²SCAN", "starting_structure": "a calculated one from the Materials Project"}, "values": {"unscreened_plasma_energy_of_free_electrons_eV": 6.09, "polarisation_of_plasmon_and_onset": "none, as they are those of the mean ε", "lowest_plasmon_eV": 15.28, "interband_onset_eV": null, "reflectance_percent": {"450 nm": 33, "550 nm": 24, "633 nm": 22, "650 nm": 24}, "permittivity_at_633_nm": {"ε1": 1.7, "ε2": 4.3}, "dip_in_reflectance": {"wavelength_nm": 600, "reflectance_percent": 21}, "interband_ε2": {"0.5 eV": 14, "0.75 eV": 4.1, "1 eV": 4.9, "1.25 eV": 4.6, "1.5 eV": 4.0, "2 eV": 3.8, "3 eV": 10, "5 eV": 9.9}, "colour_CIELAB": {"L*": 56, "a*": 1, "b*": -12, "C*": 12}, "sunlight_absorbed_by_an_opaque_piece_percent": 47, "daylight_through_a_10_nm_film_percent": 60, "width_of_hyperbolic_range_eV": 0.0, "absorption_of_a_small_sphere_in_water_um2_per_um3": {"400 to 700 nm": 14, "700 to 1350 nm": 16}, "mean_interband_ε2_from_800_to_2500_nm": 5.2}, "ground_state": {"method": "r²SCAN", "program": "dft", "energy_above_hull_meV_per_atom": 69, "magnetic_order": "none"}, "notes_on_the_results": {"notes": ["The free electrons' plasma energy is 6.09 eV (6.1 across c and 6.2 along c). The mean ε₁ first rises through zero at 1.84 eV, but with an ε₂ of 4.3 that is too damped to count as a plasmon. With such a loss a zero counts only if its width is under a fifth of its energy, and this one's width is 0.58 eV. The lowest zero that is sharp, or has little loss, is the plasmon at 15.28 eV.", "Up to 8 eV, the mean ε₂ of the transitions between bands has local peaks of 11 at 3.2 eV and 12 at 4.3 eV. It is already over 1 at 0.3 eV, the lowest energy that is looked at, so no onset is given. A clear window, in which it stays under 1 just above the plasmon, is looked for only where the plasmon lies under 5 eV.", "Between 0.5 and 5 eV, a small sphere of it in water absorbs with its most prominent peak at 1.66 eV, where its cross-section for each volume is 38 μm² per μm³ and ε is −3.1 + 4.5i for the polarisation that absorbs most. The sphere's plasmon needs ε₁ near −3.5 and a small ε₂.", "From 7.06 eV to 7.21 eV, ε₁ is negative for one polarisation and positive for another. But to count as hyperbolic it has to be larger in size than ε₂ in both, and no such range is 0.05 eV wide. Within that stretch it comes nearest at 7.16 eV, where ε is −1.1 + 9.4i across c and 0.12 + 7.5i along c."]}, "run_times": {"this_property": ["r²SCAN single point with independent-particle optics (4 atoms, 1,372 k-points, 43 bands, k·p interpolation between the k-points): 18 s on 4 vCPUs (AMD EPYC)."]}}